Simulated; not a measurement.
{"formula": "Ti6In2CO", "space_group": "Fm-3m", "property": "plasma frequency and Fermi velocity", "method": {"name": "r²SCAN", "program": "The DFT code and BoltzTraP2 26.3.1", "known_error": "In our tests on 28 metals, its plasma frequencies missed the measured ones by 13% in the median and were mostly too high, most of all in the magnets Fe and FeSn, at 1.7 and 2.6 times the measured."}, "notes": ["BoltzTraP2 interpolated the bands from 432 irreducible k-points. The sums over the Fermi surface are at 300 K, without spin–orbit coupling. The plasma frequency is Drude's, unscreened. All electrons are taken to have one mean free path λ, which isn't calculated. Correlations that make electrons heavier are left out.", "These are the figures of the magnetic order that is given, and can change much with that order."], "caution": "The crystal's structure or ground state is in some doubt; see the notes after the results.", "structure": {"cell": {"a": 8.44}, "sites": [["Ti", "24e", 0.2495, 0, 0], ["In", "8c", 0.25, 0.25, 0.25], ["C", "4a", 0, 0, 0], ["O", "4b", 0.5, 0.5, 0.5]], "relaxed_in": "r²SCAN", "starting_structure": "a calculated one from the Alexandria database"}, "values": {"plasma_frequency_eV": 1.04, "rms_fermi_velocity_1e5_m_per_s": 1.21, "resistivity_times_mean_free_path_1e-16_ohm_m2": 60.4}, "ground_state": {"method": "r²SCAN", "program": "dft", "energy_above_hull_meV_per_atom": 56, "magnetic_order": "antiferromagnetic"}, "notes_on_the_results": {"notes": ["On their own k-mesh, these sums have 0.43 states per eV and atom at the Fermi level.", "The remaining notes are on the crystal's structure and ground state.", "DFT often gives a metal weak moments that the real one lacks, so this one's may not be real.", "In its magnetic order, a distortion strains the crystal by up to 2.4% and shifts atoms by up to 0.04 Å, which is averaged out in the structure that is given."]}, "run_times": {"this_property": ["r²SCAN single point with band energies, 7 runs (20 atoms, 432 k-points, spin-polarised): from 24 s (bands at 39 k-points) to 3.7 min (bands at 320 k-points) on 16 vCPUs, summing to 12 min.", "BoltzTraP2, band interpolation and Boltzmann transport, 4 runs (20 atoms): from 5 s (26 bands, 432 irreducible k-points) to 8 s (26 bands, 189 irreducible k-points) on 4 vCPUs (AMD EPYC), summing to 28 s.", "Together these used 3.2 vCPU-hours."]}}